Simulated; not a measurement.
{"formula": "Ag3ZnGaAl", "space_group": "P2_1/m", "property": "plasma frequency and Fermi velocity", "method": {"name": "r²SCAN", "program": "The DFT code and BoltzTraP2 26.3.1", "known_error": "In our tests on 28 metals, its plasma frequencies missed the measured ones by 13% in the median and were mostly too high, most of all in the magnets Fe and FeSn, at 1.7 and 2.6 times the measured."}, "notes": ["BoltzTraP2 interpolated the bands from 5792 irreducible k-points. The sums over the Fermi surface are at 300 K, without spin–orbit coupling. The plasma frequency is Drude's, unscreened. All electrons are taken to have one mean free path λ, which isn't calculated. Correlations that make electrons heavier are left out."], "structure": {"cell": {"a": 8.405, "b": 2.959, "c": 8.319, "beta": 108.71}, "sites": [["Ag", "2e", 0.1171, 0.25, 0.4392], ["Ag", "2e", 0.6309, 0.25, 0.957], ["Ag", "2e", 0.6313, 0.25, 0.3015], ["Zn", "2e", 0.6187, 0.25, 0.623], ["Ga", "2e", 0.1231, 0.25, 0.1204], ["Al", "2e", 0.1308, 0.25, 0.7912]], "relaxed_in": "r²SCAN", "starting_structure": "a calculated one from the Alexandria database"}, "values": {"plasma_frequency_eV": 6.33, "rms_fermi_velocity_1e5_m_per_s": 9.59, "resistivity_times_mean_free_path_1e-16_ohm_m2": 12.6, "lowest_plasma_frequency_eV": 5.49, "highest_plasma_frequency_eV": 7.14, "resistivity_times_mean_free_path_along_best_axis_1e-16_ohm_m2": 9.86, "resistivity_times_mean_free_path_along_worst_axis_1e-16_ohm_m2": 16.5}, "ground_state": {"method": "r²SCAN", "program": "dft", "energy_above_hull_meV_per_atom": 56, "magnetic_order": "none"}, "notes_on_the_results": {"notes": ["The plasma frequency is 7.14 eV along b, 6.24 at 9° from the normal to the bc plane and 5.49 at 9° from c, with a root mean square of 6.33. On their own k-mesh, these sums have 0.27 states per eV and atom at the Fermi level.", "The resistivity times λ is 9.86 × 10⁻¹⁶ Ω m² along b, 13.2 at 3° from the normal to the bc plane and 16.5 at 3° from c, with a harmonic mean of 12.6."]}, "run_times": {"this_property": ["r²SCAN single point with band energies, 16 runs (12 atoms, 216 k-points): from 13 s (bands at 112 k-points) to 46 s (bands at 965 k-points) on 16 vCPUs, summing to 7.4 min.", "BoltzTraP2, band interpolation and Boltzmann transport, 4 runs (12 atoms, 6 bands): from 9 s (112 irreducible k-points) to 28 s (2,208 irreducible k-points) on 4 vCPUs (AMD EPYC), summing to 60 s.", "BoltzTraP2, band interpolation and Boltzmann transport (12 atoms, 6 bands, 5,792 irreducible k-points): 2.4 min on 32 vCPUs (AMD EPYC).", "Together these used 3.3 vCPU-hours."]}}